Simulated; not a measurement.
{"formula": "NaPbScF6", "space_group": "P-31c", "property": "spin–orbit splittings at the band edges", "method": {"name": "r²SCAN with spin–orbit coupling", "program": "dft", "known_error": "In our tests on 11 semiconductors with no atom heavier than tellurium, r²SCAN's split-off energies were typically 5% under the measured ones (in Carrier and Wei, arXiv:cond-mat/0403409), while its gaps are usually too narrow, and its spin splittings have had only one test against measurement (Sakano et al., arXiv:1205.3005)."}, "notes": ["The bands, and so the gap, were made self-consistent with spin–orbit coupling, with no atom moved.", "The crystal has an inversion, which with time reversal keeps every level twofold, so no band's spins are split.", "The remaining notes are on the crystal's structure and ground state.", "The gap of a halide in r²SCAN is typically 25 to 35% too narrow, by our tests.", "With spin–orbit coupling a gap in r²SCAN is usually too narrow, so it needn't be nearer the real one than the gap without."], "values": {"r²SCAN_gap_without_the_coupling_eV": 5.71, "r²SCAN_gap_with_the_coupling_eV": 5.14, "valence_top_at": "Γ", "conduction_bottom_at": "Γ", "valence_spin_splitting_meV": 0, "valence_spin_splitting_coefficient_α_eV_Å": 0, "conduction_spin_splitting_meV": 0, "conduction_spin_splitting_coefficient_α_eV_Å": 0}, "structure": {"cell": {"a": 5.669, "c": 10.182}, "sites": [["Na", "2c", "1/3", "2/3", 0.25], ["Pb", "2b", 0, 0, 0], ["Sc", "2d", "2/3", "1/3", 0.25], ["F", "12i", 0.0333, 0.3732, 0.64]], "relaxed_in": "r²SCAN", "starting_structure": "a calculated one from the Alexandria database"}, "ground_state": {"method": "r²SCAN", "program": "dft", "energy_above_hull_meV_per_atom": 24, "magnetic_order": "none"}, "notes_on_the_results": {"notes": ["Without the coupling, the conduction edge at Γ has three levels within 614 meV. With it, the second pair of levels there lies 483 meV higher than the first, and the third 1.12 eV higher. The closest fit to one threefold level has a split-off energy of 757 meV, with the reverse of the coupling's sign in p orbitals. That doesn't count as a value, since levels so far apart may be unrelated, and fit by chance.", "Without the coupling, the valence edge isn't a threefold level that lies clear of the other bands, so it gets no split-off energy."]}, "run_times": {"this_property": ["r²SCAN+SOC single point with band energies (18 atoms, 48 k-points, with a search for the band edges over many further k-points): 12 s on 16 vCPUs (Intel Xeon)."]}}